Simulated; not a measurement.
{"formula": "Sr4SiP4", "space_group": "P4_2/nmc", "property": "effective masses", "method": {"name": "r²SCAN+rVV10 without spin–orbit coupling or phonons, as the bare bands' conductivity masses, averaged over each edge's carriers at 300 K", "program": "The DFT code and BoltzTraP2 26.3.1", "known_error": "In our tests against HSE06 with spin–orbit coupling, r²SCAN's mean masses were 8% off for the electrons of 12 semiconductors and 13% off for the holes of nine, which were mostly too light."}, "notes": ["A carrier's mass is the harmonic mean over directions.", "The distance to the next band is the least at one k-point, among the states within 0.1 eV of the edge.", "Spin–orbit coupling splits a degenerate valence top, and can make the holes' density-of-states mass lighter.", "Coordinates of k are in the reciprocal axes of the conventional cell."], "caution": "The crystal's structure or ground state is in some doubt; see the notes after the results.", "values": {"electron_mass_mₑ": 0.68, "electron_masses_by_direction_mₑ": {"in the ab plane": 0.51, "along c": 2.0}, "electron_density_of_states_mass_mₑ": 1.1, "effective_density_of_conduction_states_at_300_K_per_cm3": 3e+19, "conduction_bottom_at": "near k = (0, 0, 0.13)", "distance_to_the_next_conduction_band_eV": 0.41, "hole_mass_mₑ": 1.2, "hole_masses_by_direction_mₑ": {"in the ab plane": 0.91, "along c": 4.6}, "hole_density_of_states_mass_mₑ": 2.8, "effective_density_of_valence_states_at_300_K_per_cm3": 1.2e+20, "valence_top_at": "near k = (0, 0, 0.13)", "distance_to_the_next_valence_band_eV": 0.0}, "structure": {"origin_choice": 2, "cell": {"a": 8.661, "c": 6.366}, "sites": [["Sr", "8g", 0.25, 0.0197, 0.5703], ["Si", "2a", 0.75, 0.25, 0.75], ["P", "8g", 0.25, 0.529, 0.0529]], "relaxed_in": "r²SCAN+rVV10", "starting_structure": "a calculated one from the Alexandria database"}, "ground_state": {"method": "r²SCAN+rVV10", "program": "dft", "energy_above_hull_meV_per_atom": 34, "magnetic_order": "none"}, "notes_on_the_results": {"notes": ["Two bands meet at the valence top, to within 5 meV.", "The remaining notes are on the crystal's structure and ground state.", "The crystal lies 34 meV per atom above another structure of this formula, one from the Materials Project in space group P-43n.", "At its size, the gap in r²SCAN+rVV10 is typically 20 to 40% too narrow, by our tests, and can be under half the real one."]}, "run_times": {"this_property": ["r²SCAN+rVV10 single point with band energies, 5 runs (18 atoms, 54 k-points): from 9 s (bands at 24 k-points) to 30 s (bands at 320 k-points) on 16 vCPUs (AMD EPYC), summing to 1.7 min.", "r²SCAN+rVV10 single point with band energies (18 atoms, 54 k-points, bands at 2 k-points): 11 s on 4 vCPUs (AMD EPYC).", "BoltzTraP2, band interpolation and Boltzmann transport (18 atoms, 9 bands, 372 irreducible k-points): 5 s on 4 vCPUs (Intel Xeon).", "Together these used 28 vCPU-minutes."]}}